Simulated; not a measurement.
{"material": "AlN with Mg on 12.5% of the cation sites and Zr on 12.5% of the cation sites, with the dopants confined to every second basal plane, stress-free", "wanted": "its permittivity, stiffness and piezoelectric constants", "series": ["AlN with 6 Mg on cation sites and 6 Zr on cation sites, in a cell of 48 formula units, stress-free: the dopants' arrangement changes", "AlN with n Mg on cation sites and n Zr on cation sites, in a cell of 48 formula units, with the dopants confined to every second basal plane, stress-free: the number n changes"], "method": "Plane-wave PAW DFT in our DFT code, at 0 K, in a neutral periodic cell of 48 formula units, Al36Mg6Zr6N48, with a smooth cutoff centred at 570 eV (510 in HSE06). Structures were searched with the learned potential PET-MAD, and relaxed on the forces of r²SCAN+rVV10. The cell's a and c are relaxed, and it keeps its hexagonal shape. Values in r²SCAN, PBEsol, LDA and HSE06 are each relaxed again in that functional, on its own lattice. Gaps are between the last filled and the first empty level on four k-points that include Γ, after a search for lower electronic states. Optical permittivities and Born charges are by perturbation theory, on k-points that our DFT code refines. The ions' harmonic response, the stiffness and the Berry phases are by finite differences on the k-point (¼, ¼, ¼), and in HSE06 on those four points.", "definitions": "Permittivities are relative and at fixed strain, stiffnesses are at fixed field, and piezoelectric constants are the proper ones. All are those of one domain, with no part from moving walls, hopping defects or a change of phase. Axis 3 is c, from a cation to the anion that it bonds along c, and the tensors are averaged about it. d33f = e33/C33 and e31f = e31 − e33·C13/C33 are a clamped film's, kt² = e33²/(e33² + ε₀·ε33·C33), and the sound speed is the longitudinal one at open circuit. The effective polar frequency is that at which one vibration with all the Born charges' strength would give the ions' part of the permittivity. The shifts are means along axis 3, for a field or a strain along it, and linearity is tested only there. Coordinations are Hoppe's effective ones.", "known_errors": ["Mean errors of r²SCAN+rVV10 against measurements at room temperature, with marks that were set beforehand: undoped wurtzites' stiffness, 5% on 15 values (mark 10%); undoped wurtzites' piezoelectric constants, 17% on 6 values (mark 20%); undoped wurtzites' static permittivity, 8% on 5 values (mark 15%); AlScN's stiffness, 5% on 14 values (mark 10%) and 8% on 6 changes with doping (mark 50%); AlScN's piezoelectric constants e, 10% on 11 values (mark 20%) and 22% on 2 changes with doping (mark 50%); AlScN's piezoelectric constants d, 13% on 7 values (mark 30%); d33 in wurtzite alloys other than AlScN, 57% on 4 values (mark 30%), which misses; their gain in d33, 37% on 6 changes with doping (mark 50%); AlN alloys' coupling, 36% on 7 values (mark 30%) and 65% on 2 changes with doping (mark 50%), which misses; AlN alloys' sound speed, 6% on 5 values (mark 7%) and 20% on 3 changes with doping (mark 50%); AlN alloys' static permittivity, 19% on 8 values (mark 20%); wurtzites' optical permittivity, 12% on 11 values (mark 10%) and 37% on 5 changes with doping (mark 50%), which misses.", "For AlN and its alloys alone, the sizes were off by these amounts: static permittivity −35 to +15% (9 values); constants e −13 to +24% (14 values); constants d −22 to +28% (9 values); coupling −4 to +94% (7 values); stiffness −16 to +14% (19 values); optical permittivity −6 to −3% (3 values).", "Most alloys' measured values are films' or resonators', and laboratories differ by up to about half, so that error may not all be the method's. Strained films, GaN's piezoelectric constants and hosts other than AlN, GaN and ZnO weren't checked against measurements.", "Against denser k-meshes, in three alloys, the semilocal permittivities, stiffnesses and e33 moved by 0.2% at most, and the shears' e by under 2%.", "In 8 polar cells VASP, along our DFT code's patterns of shifts, differed on average by 12.6% in the ions' part of ε33, 1.2% in e33 and 0.3% in C33.", "In 12 nitride alloys, the standard deviation between two or three quasi-random arrangements was 0 to 8% in e33, 1 to 12% in d33f and 0 to 5% in ε33."], "phases": {"wurtzite": {"static_permittivity_33": {"r²SCAN+rVV10": 10.9, "r²SCAN": 10.93, "PBEsol": 11.72, "LDA": 11.46, "HSE06": 10.9}, "static_permittivity_11": {"r²SCAN+rVV10": 9.17, "r²SCAN": 9.19, "PBEsol": 9.75, "LDA": 9.55, "HSE06": 9.05}, "optical_permittivity_33": {"r²SCAN+rVV10": 4.93, "r²SCAN": 4.91, "PBEsol": 5.42, "LDA": 5.33, "HSE06": 4.75}, "optical_permittivity_11": {"r²SCAN+rVV10": 4.8, "r²SCAN": 4.78, "PBEsol": 5.24, "LDA": 5.17, "HSE06": 4.62}, "e33_C_per_m2": {"r²SCAN+rVV10": 1.78, "r²SCAN": 1.72, "PBEsol": 1.88, "LDA": 1.96, "HSE06": 1.8}, "e31_C_per_m2": {"r²SCAN+rVV10": -0.61, "r²SCAN": -0.59, "PBEsol": -0.64, "LDA": -0.67, "HSE06": -0.61}, "e15_C_per_m2": {"r²SCAN+rVV10": -0.38, "r²SCAN": -0.36, "PBEsol": -0.39, "LDA": -0.42, "HSE06": -0.37}, "d33_pm_per_V": {"r²SCAN+rVV10": 9.1, "r²SCAN": 8.7, "PBEsol": 11.0, "LDA": 11.2, "HSE06": 9.5}, "d31_pm_per_V": {"r²SCAN+rVV10": -3.6, "r²SCAN": -3.5, "PBEsol": -4.4, "LDA": -4.5, "HSE06": -3.7}, "d15_pm_per_V": {"r²SCAN+rVV10": -4.0, "r²SCAN": -3.8, "PBEsol": -4.5, "LDA": -4.6, "HSE06": -3.8}, "d33f_pm_per_V": {"r²SCAN+rVV10": 6.18, "r²SCAN": 5.98, "PBEsol": 7.17, "LDA": 7.19, "HSE06": 6.37}, "e31f_C_per_m2": {"r²SCAN+rVV10": -1.34, "r²SCAN": -1.27, "PBEsol": -1.46, "LDA": -1.55, "HSE06": -1.36}, "thickness_coupling_kt2_percent": {"r²SCAN+rVV10": 10.2, "r²SCAN": 9.6, "PBEsol": 11.5, "LDA": 12.2, "HSE06": 10.6}, "C33_GPa": {"r²SCAN+rVV10": 287, "r²SCAN": 287, "PBEsol": 261, "LDA": 273, "HSE06": 283}, "C11_GPa": {"r²SCAN+rVV10": 326, "r²SCAN": 325, "PBEsol": 304, "LDA": 319, "HSE06": 326}, "C12_GPa": {"r²SCAN+rVV10": 135, "r²SCAN": 132, "PBEsol": 131, "LDA": 139, "HSE06": 135}, "C13_GPa": {"r²SCAN+rVV10": 117, "r²SCAN": 114, "PBEsol": 115, "LDA": 122, "HSE06": 117}, "C44_GPa": {"r²SCAN+rVV10": 95, "r²SCAN": 96, "PBEsol": 88, "LDA": 91, "HSE06": 97}, "sound_speed_along_c_km_per_s": {"r²SCAN+rVV10": 9.42, "r²SCAN": 9.41, "PBEsol": 9.08, "LDA": 9.19, "HSE06": 9.38}, "gap_eV": {"r²SCAN+rVV10": 2.68, "r²SCAN": 2.7, "PBEsol": 2.3, "LDA": 2.29, "HSE06": 3.58}, "lattice_constants_A": {"r²SCAN+rVV10": [3.199, 5.065], "r²SCAN": [3.203, 5.074], "PBEsol": [3.206, 5.066], "LDA": [3.181, 5.023], "HSE06": [3.2, 5.057]}, "what_explains_them_in_r²SCAN+rVV10": {"c_over_a": 1.584, "mean_u": 0.3849, "least_and_most_buckling_of_a_column_A": [0.39, 0.66], "volume_per_cation_site_A3": 22.44, "density_g_per_cm3": 3.603, "by_element": {"Al": {"coordination": 3.9, "bond_A": 1.905, "bader_charge_e": 2.49, "born_charge_11_33_e": [2.59, 2.7], "shift_against_N_pm_per_MV_per_cm": 0.23, "shift_against_N_pm_per_percent_of_strain": 1.01}, "Mg": {"coordination": 3.9, "bond_A": 2.026, "bader_charge_e": 1.69, "born_charge_11_33_e": [1.87, 1.94], "shift_against_N_pm_per_MV_per_cm": 0.26, "shift_against_N_pm_per_percent_of_strain": 0.96}, "Zr": {"coordination": 3.9, "bond_A": 2.046, "bader_charge_e": 2.29, "born_charge_11_33_e": [3.9, 4.14], "shift_against_N_pm_per_MV_per_cm": 0.39, "shift_against_N_pm_per_percent_of_strain": 1.77}, "N": {"coordination": 3.9, "bond_A": 1.931, "bader_charge_e": -2.37, "born_charge_11_33_e": [-2.66, -2.79]}}, "largest_shear_stress_that_the_held_shape_leaves_GPa": 0.7, "effective_polar_frequency_11_33_per_cm": [612, 546], "ions'_part_of_the_permittivity_33": {"linear": 5.97, "between fields of ±1 MV/cm": 5.97}, "with_the_ions_clamped": {"e33_C_per_m2": -0.5, "C33_GPa": 411}, "ions'_part_of_e33_C_per_m2": {"linear": 2.28, "between strains of ±0.5%": 2.28}}}}, "changes": {"from": "AlN with Mg on 12.5% of the cation sites and Zr on 12.5% of the cation sites, stress-free", "the wurtzite phase's static permittivity along c": {"r²SCAN+rVV10": -1.85, "r²SCAN": -1.81, "PBEsol": -2.07, "LDA": -2.13, "HSE06": -1.91, "methods_agree_on_the_sign": "yes"}, "the wurtzite phase's e33, in C/m²": {"r²SCAN+rVV10": -0.66, "r²SCAN": -0.65, "PBEsol": -0.7, "LDA": -0.74, "HSE06": -0.67, "methods_agree_on_the_sign": "yes"}, "the wurtzite phase's d33 with its plane clamped, in pm/V": {"r²SCAN+rVV10": -3.65, "r²SCAN": -3.51, "PBEsol": -4.41, "LDA": -4.42, "HSE06": -3.78, "methods_agree_on_the_sign": "yes"}, "the wurtzite phase's thickness coupling kt², in %": {"r²SCAN+rVV10": -7.3, "r²SCAN": -7.0, "PBEsol": -8.2, "LDA": -8.5, "HSE06": -7.5, "methods_agree_on_the_sign": "yes"}, "the wurtzite phase's C33, in GPa": {"r²SCAN+rVV10": 39, "r²SCAN": 38, "PBEsol": 38, "LDA": 41, "HSE06": 39, "methods_agree_on_the_sign": "yes"}}, "r²SCAN+rVV10_structure_of_the_wurtzite_phase": {"cell_A": [[9.596, 0.0, 0.0], [0.0, 11.08, 0.0], [0.0, 0.0, 10.13]], "fractional_positions": {"Al": "0.9890 0.0083 0.9984; 0.1589 0.2541 0.9973; 0.9968 0.1675 0.2470; 0.1571 0.4124 0.2479; 0.9923 0.0069 0.5008; 0.1574 0.2457 0.4999; 0.9977 0.1686 0.7513; 0.1604 0.4129 0.7550; 0.9905 0.6600 0.2552; 0.1618 0.9261 0.2542; 0.9892 0.4915 0.5010; 0.9928 0.6612 0.7481; 0.1631 0.9267 0.7491; 0.3341 0.1772 0.2560; 0.5084 0.4114 0.2468; 0.5080 0.2471 0.4993; 0.3323 0.1755 0.7458; 0.5060 0.4160 0.7559; 0.3327 0.6620 0.2516; 0.5054 0.9246 0.2570; 0.3322 0.6616 0.7538; 0.5051 0.9238 0.7484; 0.8294 0.2496 0.9953; 0.6674 0.1662 0.2509; 0.8338 0.4130 0.2488; 0.6747 0.0053 0.5003; 0.8334 0.2484 0.4992; 0.6698 0.1683 0.7513; 0.8322 0.4118 0.7521; 0.6711 0.4913 0.9958; 0.6770 0.6601 0.2520; 0.8326 0.9163 0.2529; 0.6776 0.4920 0.5017; 0.8336 0.7510 0.5005; 0.6760 0.6593 0.7501; 0.8354 0.9186 0.7518", "Mg": "0.9943 0.4920 0.9989; 0.5080 0.2568 0.9964; 0.3334 0.0154 0.5032; 0.3309 0.4869 0.0040; 0.6807 0.0061 0.0007; 0.8358 0.7526 0.0002", "Zr": "0.1546 0.7512 0.0000; 0.1571 0.7562 0.4966; 0.3361 0.0122 0.9924; 0.5102 0.7442 0.9989; 0.3329 0.4811 0.4874; 0.5107 0.7526 0.4988", "N": "0.9978 0.0010 0.1898; 0.1641 0.2484 0.1894; 0.9953 0.1659 0.4371; 0.1449 0.4069 0.4381; 0.9996 0.0033 0.6874; 0.1625 0.2498 0.6868; 0.9981 0.1691 0.9404; 0.1622 0.4069 0.9346; 0.9971 0.4995 0.2035; 0.1639 0.7503 0.2149; 0.9870 0.6570 0.4447; 0.1541 0.9296 0.4389; 0.9973 0.4979 0.6882; 0.1668 0.7531 0.7034; 0.9989 0.6619 0.9286; 0.1536 0.9292 0.9366; 0.3337 0.0032 0.2043; 0.5020 0.2481 0.2019; 0.3319 0.1904 0.4419; 0.5220 0.4097 0.4374; 0.3345 0.0035 0.7109; 0.5015 0.2521 0.6882; 0.3226 0.1809 0.9316; 0.5095 0.4275 0.9353; 0.3326 0.4953 0.2210; 0.5020 0.7488 0.2126; 0.3332 0.6646 0.4398; 0.5106 0.9258 0.4430; 0.3317 0.4993 0.6932; 0.5017 0.7484 0.7056; 0.3298 0.6653 0.9386; 0.5078 0.9163 0.9336; 0.6689 0.9998 0.2052; 0.8325 0.2492 0.1897; 0.6712 0.1662 0.4425; 0.8325 0.4101 0.4390; 0.6694 0.0004 0.6879; 0.8354 0.2494 0.6862; 0.6764 0.1710 0.9310; 0.8241 0.4080 0.9351; 0.6694 0.4991 0.1895; 0.8341 0.7501 0.2053; 0.6814 0.6559 0.4405; 0.8353 0.9152 0.4445; 0.6696 0.4984 0.6866; 0.8328 0.7502 0.6875; 0.6752 0.6530 0.9331; 0.8468 0.9196 0.9323"}}, "run_times": ["one phase's search with PET-MAD, and its r²SCAN+rVV10 relaxations in our DFT code, 2 runs (96 atoms): 189 to 313 s each on 8 vCPUs (Intel Xeon).", "r²SCAN+rVV10 relaxations and responses to fields and strains, for 1 phase, in our DFT code (96 atoms): 583 s on 16 vCPUs (AMD EPYC).", "the phases relaxed again in r²SCAN, in our DFT code, with steps from PET-MAD (96 atoms): 69 s on 8 vCPUs (Intel Xeon).", "r²SCAN relaxations and responses to fields and strains, for 1 phase, in our DFT code (96 atoms): 618 s on 16 vCPUs (Intel Xeon).", "the phases relaxed again in PBEsol, in our DFT code, with steps from PET-MAD (96 atoms): 52 s on 8 vCPUs (Intel Xeon).", "PBEsol relaxations and responses to fields and strains, for 1 phase, in our DFT code (96 atoms): 294 s on 16 vCPUs (Intel Xeon).", "the phases relaxed again in LDA, in our DFT code, with steps from PET-MAD (96 atoms): 83 s on 8 vCPUs (Intel Xeon).", "LDA relaxations and responses to fields and strains, for 1 phase, in our DFT code (96 atoms): 363 s on 16 vCPUs (Intel Xeon).", "HSE06 relaxations and responses to fields and strains, for 1 phase, in our DFT code (96 atoms): 6,182 s on 16 vCPUs (Intel Xeon)."]}